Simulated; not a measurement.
{"formula": "Hf3Zr4TiN8", "space_group": "R-3m", "property": "electric field gradients and quadrupole couplings", "method": {"name": "r²SCAN", "program": "dft", "known_error": "In our tests on 74 crystals, 83 quadrupole couplings of various elements lay typically 10% from the measured ones, and within 25% four times in five, though small ones can be far off."}, "notes": ["The gradients are for atoms at rest. Vzz is the tensor's principal value of largest size. A coupling is the size of eQVzz/h, for the isotope's tabulated quadrupole moment Q (Stone, IAEA, INDC(NDS)-0833, 2021). A site's number counts its element's sites in the structure's order.", "Spin–orbit coupling is left out, which can move the gradients at and beside Hf. In our tests it moved some heavy elements' by next to nothing, and Bi's in Bi₂Se₃ by over half."], "caution": "Some of these results are doubtful; see the notes after them.", "structure": {"cell": {"a": 6.39, "c": 15.741}, "sites": [["Hf", "9d", 0.5, 0, 0.5], ["Zr", "3a", 0, 0, 0], ["Zr", "9e", 0.5, 0, 0], ["Ti", "3b", 0, 0, 0.5], ["N", "6c", 0, 0, 0.2466], ["N", "18h", 0.1653, 0.8347, 0.5794]], "relaxed_in": "r²SCAN", "starting_structure": "a calculated one from the Alexandria database"}, "values": {"sites": {"Hf": {"Vzz_1e21_V_per_m2": 1.96, "asymmetry": 0.33, "isotope": "177Hf", "quadrupole_coupling_size_MHz": 159, "highest_NQR_line_MHz": 33.8}, "Zr1": {"Vzz_1e21_V_per_m2": -0.87, "asymmetry": 0.0, "isotope": "91Zr", "quadrupole_coupling_size_MHz": 3.69, "highest_NQR_line_MHz": 1.11}, "Zr2": {"Vzz_1e21_V_per_m2": -1.1, "asymmetry": 0.11, "isotope": "91Zr", "quadrupole_coupling_size_MHz": 4.68, "highest_NQR_line_MHz": 1.4}, "Ti": {"Vzz_1e21_V_per_m2": 0.09, "asymmetry": 0.0, "isotope": "49Ti", "quadrupole_coupling_size_MHz": 0.513, "highest_NQR_line_MHz": 0.11}, "N1": {"Vzz_1e21_V_per_m2": 0.02}, "N2": {"Vzz_1e21_V_per_m2": 0.68, "asymmetry": 0.04, "Vzz_axis": "along its bonds to Ti and Zr", "isotope": "14N", "quadrupole_coupling_size_MHz": 0.336, "highest_NQR_line_MHz": 0.256}}}, "ground_state": {"method": "r²SCAN", "program": "dft", "energy_above_hull_meV_per_atom": 56, "magnetic_order": "none"}, "notes_on_the_results": {"notes": ["By Löwdin's projections, N1's p orbital along the axis of Vzz holds 1.42 electrons, and the two across it 1.42 each on average; N2's p orbital along the axis of Vzz holds 1.41 electrons, and the two across it 1.43 each on average. These counts move charge from anions to cations, so they compare only between sites with like neighbours, and to about 0.03 electron. In our tests an imbalance of under 0.2 electron followed the gradient poorly.", "At Hf, Zr1, Zr2 and Ti, a coarser mesh of k-points may change the gradient by up to a quarter, or by 0.04 × 10²¹ V/m² where it is small.", "At N1 the asymmetry comes out as 0.00, with Vzz along c, and 14N's coupling and highest NQR line as 0.011 and 0.009 MHz. Only Vzz is given as a value, and it shows only that the gradient is near zero, since in a metal so small a one may be mostly the k-mesh's noise."]}, "run_times": {"this_property": ["r²SCAN single point with electric field gradients, 2 runs (16 atoms): 9 s (8×8×8 k-mesh) and 18 s (1,024 k-points) on 16 vCPUs (AMD EPYC).", "r²SCAN single point (16 atoms, 11×11×11 k-mesh): 22 s on 16 vCPUs (AMD EPYC).", "Together these used 13 vCPU-minutes."]}}